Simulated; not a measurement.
{"formula": "Ra4YbMn3O12", "space_group": "R-3m", "property": "band gap", "method": {"name": "HSE06, without phonons or spin–orbit coupling", "program": "dft", "known_error": "In our tests on 44 magnetic insulators of 3d metals, HSE06 missed the measured gap, mostly an edge of absorption, by 0.7 eV on average, and was usually too wide."}, "notes": ["The least direct gap is taken within one spin.", "HSE06 can hold up moments and open a false gap in a compound that is really a metal, as many with one d electron or a mixed valence are.", "HSE06 with spin–orbit coupling isn't set up here for magnets.", "Spin–orbit coupling, which is left out, splits a partly filled f shell, and may change this gap markedly.", "Coordinates of k are in the reciprocal axes of the conventional cell.", "The remaining notes are on the crystal's structure and ground state.", "Nearly all the compounds of Ra from which the hull is built are copies of like elements' compounds, so a missing competing phase is likelier than usual.", "r²SCAN binds trivalent Yb too weakly, by about 0.6 eV for each Yb atom beyond its usual error, and divalent YbCl₂ by 0.4, in our tests against measurement. It also puts Yb's filled 4f levels too high, which narrows the gap of a compound of divalent Yb or closes it.", "r²SCAN+U can choose the wrong magnetic order, or give one to a crystal that really has none."], "caution": "The crystal's structure or ground state is in some doubt; see the notes after the results.", "values": {"band_gap_eV": 0.23, "gap_type": "indirect", "valence_top_at": "zone-boundary point k = (0, 0.5, 1)", "conduction_bottom_at": "zone-boundary point k = (0.5, 0, 0.5)", "least_direct_gap_eV": 0.35, "least_direct_gap_at": "zone-boundary point k = (0, 0.5, 1)", "band_gap_with_spin_orbit_eV": null, "sizes_of_the_largest_moments_within_atomic_spheres_μB": {"Mn": 2.58, "Yb": 0.99, "O": 0.14}}, "structure": {"cell": {"a": 5.891, "c": 28.447}, "sites": [["Ra", "6c", 0, 0, 0.1295], ["Ra", "6c", 0, 0, 0.2852], ["Yb", "3a", 0, 0, 0], ["Mn", "3b", 0, 0, 0.5], ["Mn", "6c", 0, 0, 0.4107], ["O", "18h", 0.1427, 0.8573, 0.457], ["O", "18h", 0.1573, 0.8427, 0.6233]], "relaxed_in": "r²SCAN+U (U = 1.7 eV on Mn)", "starting_structure": "a guess, made by putting other elements into another crystal's structure, with its cell estimated from like compounds, by learned potentials and a fit to DFT's volumes"}, "ground_state": {"method": "r²SCAN+U", "program": "dft", "energy_above_hull_meV_per_atom": 0, "band_gap_eV": 0.0, "band_gap_with_spin_orbit_eV": 0.0, "magnetic_order": "ferrimagnetic"}, "notes_on_the_results": {"notes": ["Both edges belong to the majority spin.", "The remaining notes are on the crystal's structure and ground state.", "A distortion to a lower symmetry strains the crystal by up to 0.3% and shifts atoms by up to 0.03 Å, which is averaged out in the structure that is given.", "The crystal comes out as a metal with its U, which suits insulators: a U favours moments, and an order of charges or orbitals that would open a gap can be missed."]}, "run_times": {"this_property": ["HSE06 single point with band energies, 3 runs (20 atoms, 24 k-points, spin-polarised): from 9.4 min (bands at 6 k-points) to 14 min (bands at 8 k-points) on 32 vCPUs (AMD EPYC), summing to 38 min.", "PBEsol+U single point, 6 runs (20 atoms, 15 k-points, spin-polarised): 20 to 61 s each on 4 vCPUs (AMD EPYC), summing to 3.7 min.", "PBEsol+U search for the lowest filling of the orbitals (20 atoms, 15 k-points, spin-polarised, light settings): 19 s on 4 vCPUs (AMD EPYC).", "Together these used 20 vCPU-hours."]}}